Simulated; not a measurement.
{"formula": "MgInAlS4", "space_group": "I-4", "property": "Seebeck coefficient against doping and temperature", "of": {"carriers": "electrons"}, "method": {"name": "Boltzmann equation at a constant relaxation time, on r²SCAN's bands with spin–orbit coupling", "program": "The DFT code and BoltzTraP2 26.3.1", "known_error": "In our only tests with gaps over 1 eV in r²SCAN, on three oxides and TiCoSb, whose gaps reach 2.2 eV, it fell short of all 14 measured coefficients, typically by a third."}, "notes": ["BoltzTraP2 interpolated the bands from 208 k-points that symmetry leaves distinct, and misses further points near the edges by about 1 meV.", "Each mass is that of one parabolic band with as many electrons and the same conductivity or Seebeck coefficient.", "The values without an axis are for grains of all orientations side by side.", "While one sign of carrier conducts, the coefficient depends on how the relaxation time changes with energy, and not on its length. The second set of values has scattering in proportion to the density of states, which in doped crystals missed measurements by more, nearly always falling short, and sometimes had the wrong sign.", "Doping only moves the Fermi level in the static crystal's bands, which is crude at 10²¹ per cm³. Phonon drag and polarons are left out, and whether the crystal can be so doped or so heated isn't calculated.", "The remaining notes are on the crystal's structure and ground state.", "The gap in r²SCAN is typically 20 to 30% too narrow, by our tests."], "caution": "Some of these results are doubtful; see the notes after them.", "values": {"net_doping_per_cm3": [1e+18, 1e+19, 1e+20, 1e+21], "seebeck_coefficient_microvolt_per_K": {"300 K": [-349, -165, -47, null], "600 K": [-440, -248, -92, null], "900 K": [-498, -303, -132, null]}, "seebeck_coefficient_with_scattering_by_density_of_states_microvolt_per_K": {"300 K": [-297, -122, -21, null], "600 K": [-385, -195, -47, null], "900 K": [-436, -242, -72, null]}, "seebeck_coefficient_by_axis_microvolt_per_K": {"a": {"300 K": [-349, -165, -48, null], "600 K": [-441, -248, -93, null], "900 K": [-499, -304, -135, null]}, "c": {"300 K": [-348, -164, -46, null], "600 K": [-439, -246, -89, null], "900 K": [-494, -298, -125, null]}}, "conductivity_over_relaxation_time_1e18_per_ohm_m_s": {"300 K": [0.084, 0.82, 6.9, null], "600 K": [0.078, 0.76, 6.7, null], "900 K": [0.071, 0.7, 6.2, null]}, "conductivity_over_relaxation_time_by_axis_1e18_per_ohm_m_s": {"a": {"300 K": [0.09, 0.88, 7.5, null], "600 K": [0.084, 0.82, 7.2, null], "900 K": [0.077, 0.76, 6.7, null]}, "c": {"300 K": [0.071, 0.69, 5.8, null], "600 K": [0.066, 0.64, 5.5, null], "900 K": [0.059, 0.58, 5.0, null]}}, "fermi_level_above_the_conduction_band_bottom_eV": {"300 K": [-0.04, 0.04, 0.22, null], "600 K": [-0.13, 0.0, 0.2, null], "900 K": [-0.26, -0.07, 0.18, null]}, "conductivity_mass_in_electron_masses": {"300 K": [0.34, 0.34, 0.41, null], "600 K": [0.36, 0.37, 0.42, null], "900 K": [0.4, 0.4, 0.46, null]}, "seebeck_mass_in_electron_masses": {"300 K": [0.32, 0.33, 0.34, null], "600 K": [0.33, 0.33, 0.35, null], "900 K": [0.34, 0.35, 0.37, null]}, "highest_power_factor_over_relaxation_time_1e10_W_per_m_K2_s": {"300 K": 2.3, "600 K": 6.1, "900 K": 11}, "doping_at_that_power_factor_per_cm3": {"300 K": 2e+19, "600 K": 4e+19, "900 K": 6e+20}, "seebeck_coefficient_at_that_power_factor_microvolt_per_K": {"300 K": -131, "600 K": -140, "900 K": -71}, "with_a_coefficient_of_at_least_100_microvolt_per_K": {"highest_power_factor_over_relaxation_time_1e10_W_per_m_K2_s": {"900 K": 11}, "doping_at_that_power_factor_per_cm3": {"900 K": 9e+19}, "seebeck_coefficient_at_that_power_factor_microvolt_per_K": {"900 K": -137}}, "gap_of_these_bands_eV": 2.99}, "structure": {"cell": {"a": 5.716, "c": 10.312}, "sites": [["Mg", "2a", 0, 0, 0], ["In", "2b", 0, 0, 0.5], ["Al", "2c", 0, 0.5, 0.25], ["S", "8g", 0.2371, 0.2599, 0.1368]], "relaxed_in": "r²SCAN", "starting_structure": "a calculated one, made by putting other elements into a structure from the Materials Project or the Crystallography Open Database and relaxing it with the learned potential PET-OMat"}, "ground_state": {"method": "r²SCAN", "program": "dft", "energy_above_hull_meV_per_atom": 15, "magnetic_order": "none"}, "notes_on_the_results": {"notes": ["The bands have a gap of 2.99 eV, against a gap of 2.99 eV without spin–orbit coupling.", "Within 0.3 eV of their bottom, the conduction bands have minima at Γ (one valley).", "A null Seebeck coefficient at one doping is where the Fermi level would lie over 0.5 eV beyond the gap, which wasn't calculated.", "The highest power factor is sought among the dopings of 10¹⁷ to 10²¹ per cm³ that give the coefficient the carriers' own sign, and leave the Fermi level within 0.5 eV of the gap. At 900 K it is still rising at one of those limits. At 900 K its coefficient is under 100 μV/K in size, so the carriers' own conduction of heat would leave a poor thermoelectric."]}, "run_times": {"this_property": ["r²SCAN+SOC single point with band energies, 3 runs (7 atoms, 4×4×4 k-mesh): from 7 s (bands at 24 k-points) to 27 s (bands at 185 k-points) on 16 vCPUs (AMD EPYC), summing to 42 s.", "BoltzTraP2, band interpolation and Boltzmann transport (7 atoms, 14 bands, 208 irreducible k-points): 11 s on 4 vCPUs (Intel Xeon).", "BoltzTraP2, band interpolation and search for valleys (7 atoms, 14 bands, 208 irreducible k-points): 4 s on 4 vCPUs (Intel Xeon).", "Together these used 12 vCPU-minutes."]}}